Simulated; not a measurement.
{"formula": "VNi5Zn4", "space_group": "P4/mmm", "property": "Bader charges", "method": {"name": "r²SCAN, with Bader's analysis of the density", "program": "our DFT code", "known_error": "In our tests on over 100 crystals, our DFT code's and VASP's mean charges of an element differed by 0.01 e in the median, and by about 0.3 e at most, in perchlorates, where our DFT code's match a calculation with all the electrons."}, "notes": ["Sites are numbered by element in the order of the structure's list, and are given only where an element's atoms differ by 0.05 e or more.", "A Bader charge is not an oxidation state: in a salt it's usually smaller, and in an alloy it also counts how the atoms share the space.", "Our own script averages the atoms' charges, and gives any maximum of the density on a bond between two like atoms of a non-metal or metalloid to those atoms.", "Electrons between the atoms, as in an electride, count as an atom's unless the density has a maximum there."], "structure": {"cell": {"a": 2.625, "c": 16.806}, "sites": [["V", "1a", 0, 0, 0], ["Ni", "1d", 0.5, 0.5, 0.5], ["Ni", "2h", 0.5, 0.5, 0.1022], ["Ni", "2h", 0.5, 0.5, 0.3019], ["Zn", "2g", 0, 0, 0.2033], ["Zn", "2g", 0, 0, 0.4011]], "relaxed_in": "r²SCAN", "starting_structure": "a calculated one from the Alexandria database"}, "values": {"mean_charges_e": {"V": 0.9, "Ni": -0.35, "Zn": 0.22}, "charges_of_unlike_sites_e": {"Ni1": -0.23, "Ni2": -0.54, "Ni3": -0.23}, "mean_basin_volumes_Å3": {"V": 10.1, "Ni": 12.2, "Zn": 11.1}}, "ground_state": {"method": "r²SCAN", "program": "our DFT code", "energy_above_hull_meV_per_atom": 10, "magnetic_order": "none"}, "run_times": {"this_property": ["Our DFT code, r²SCAN single point with Bader charges (10 atoms, 784 k-points): 52 s on 4 vCPUs (AMD EPYC)."]}}